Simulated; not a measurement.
{"formula": "MgP4", "space_group": "P2_1/c", "property": "barrier to an ion's migration", "of": {"ion": "Mg", "charge": 2, "mechanism": "interstitial", "path": "the easiest"}, "method": {"name": "HSE06 in a supercell, on paths from nudged elastic bands in the learned potential PET-MAD", "program": "The DFT code, with UPET 0.3.1 and ASE 3.30 for the paths", "known_error": "In our tests on 21 barriers of charged defects in insulators, nearly all of them vacancies, HSE06 missed the measured one by 0.16 eV on average and was too low in 17, where r²SCAN missed by 0.13 eV."}, "notes": ["The barrier is the least energy, above the lowest form of one isolated interstitial, at which the hops that were found join into an endless path. The energy to make the interstitial, its binding to other defects, and zero-point motion are left out.", "The supercell has 60 atoms and repeats every 10.2 Å, with the crystal's lattice held. The interstitial is made by adding Mg²⁺, against a uniform background charge, so no polaron goes with it. The lattice is r²SCAN's, and HSE06's own could give another barrier. The potential has no notion of charge, so its own energies may be those of another charge.", "The potential's own figures, the hops' lengths and the size corrections come from structures that the learned potential PET-MAD relaxed and DFT didn't. The potential was trained on r²SCAN, and has no notion of charge.", "Each energy has its own size correction, for the strain between the defect and its periodic copies, which the potential finds in a cell of 300 atoms.", "HSE06 samples the supercell's whole zone with a mesh of 6 k-points.", "The limiting hop is that of DFT's path, and needn't be the one that sets the potential's own barrier.", "The search follows a limited number of forms and hops, and can miss a lower path.", "Fixed settings of the search for hops, unless a run says otherwise: BFGS relaxes the defect's forms to 0.015 eV/Å or for 150 steps, whichever comes first. Each hop is first relaxed halfway along, in up to 5 of the roomiest ways past the atoms in between. Only hops that may bear on a barrier, and a few more, get a band, by one of those ways. Another way gets one only if its middle lies below that band's top, so a lower way can be missed. A band starts with 5 to 9 images between its ends, and has springs of 1 eV/Å² and the improved tangent. FIRE moves it to 0.3 eV/Å or for 25 steps, and then, with its top image climbing and looser limits for the others, to 0.04 eV/Å or for 80 steps. A band that passes a resting place is split there. A top image that hasn't settled is then moved on its own, by BFGS. A hop is given up if its ends relax to other places, if over 0.12 eV/Å is left on its top image, or if an atom jumps over 2.2 Å between images. In a larger cell BFGS relaxes each form and saddle to 0.01 eV/Å or for 110 steps, with a saddle kept from moving along its unstable mode, or along its band if none is found. It counts as lost there if its fastest atom's distance to one of its 4 nearest neighbours changes by over 0.3 Å. Any band still running 120 minutes into the search is stopped, and so is any relaxation at 180 minutes.", "Fixed settings of the denser bands in PET-MAD: up to 12 hops that still have no saddle, and may decide the easiest path or the barrier that was asked for, get such bands from two starts, and keep the lower. Those have 7 to 35 images between their ends, whatever number the run has set, and springs of 5 eV/Å². FIRE moves them whole for up to 250 steps, and only then do their top images climb, by BFGS. They are given up 220 minutes into the search, and in this potential the search's other two limits on time are 180 minutes longer than usual.", "Fixed settings of DFT's correction of a hop: it takes up to 10 quasi-Newton steps, which start from the potential's force constants and move no atom over 0.2 Å. They end once the next is predicted to change the energy by under 0.02 eV, or 0.06 after the last that is allowed, and that change is added. A saddle whose first forces reach 0.15 eV/Å (rms) is also tested by a step off it, if any step is left. HSE06 takes its own such steps after the semilocal functional's, from that one's geometry and force constants wherever it has settled the cell."], "caution": "Some of these results are doubtful; see the notes after them.", "values": {"barrier_eV": 0.55, "path_crosses_the_crystal": "along a", "hops_calculated_in_DFT": [{"between": "form A and form B", "atoms_move_by_Å": [2.59, 2.42], "saddle_above_the_lowest_form_eV": 0.55}, {"between": "form A and form A", "atoms_move_by_Å": [2.59, 2.59], "saddle_above_the_lowest_form_eV": 0.55}, {"between": "form B and form B", "atoms_move_by_Å": [2.42, 2.42], "saddle_above_the_lowest_form_eV": 0.56}, {"between": "form A and form B", "length_Å": 2.44, "saddle_above_the_lowest_form_eV": 0.57}, {"between": "form B and form C", "length_Å": 2.29, "saddle_above_the_lowest_form_eV": 0.87}], "neighbours_of_the_ion_that_moves_farthest": {"at_the_limiting_saddle": "3 P at 2.37 to 2.74 Å and 1 Mg at 2.72 Å", "nearest_other_atom_there": "P at 2.92 Å", "nearest_P_there_had_they_not_moved": "1.94 to 2.96 Å"}, "size_correction_in_the_barrier_eV": -0.01, "by_the_learned_potential_alone": {"barrier_eV": 0.66, "energies_along_the_limiting_hop_without_size_correction_eV": [0.0, 0.27, 0.68, 0.61, 0.66, 0.24, 0.0], "limiting_hop_bows_by_Å": 0.5}}, "structure": {"cell": {"a": 5.176, "b": 5.104, "c": 7.56, "beta": 98.76}, "sites": [["Mg", "2a", 0, 0, 0], ["P", "4e", 0.2536, 0.206, 0.7536], ["P", "4e", 0.3975, 0.6086, 0.0994]], "relaxed_in": "r²SCAN", "starting_structure": "a measured one from the Crystallography Open Database"}, "ground_state": {"method": "r²SCAN", "program": "dft", "energy_above_hull_meV_per_atom": 0, "magnetic_order": "none"}, "notes_on_the_results": {"notes": ["As the potential relaxes it, without DFT, the interstitial can rest in several forms. Form A is at (0.50, 0.00, 0.00), with 6 P at 2.44 to 2.75 Å and 2 Mg at 2.98 Å. Form B, which is 0.15 eV higher, is at (0.80, 0.30, 0.18), with 6 P at 2.45 to 2.75 Å and 2 Mg at 2.89 to 2.96 Å. Form C, which is 0.50 eV higher, is at (0.01, 0.02, 0.47), with 5 P at 2.42 to 2.64 Å and 2 Mg at 2.88 to 2.98 Å.", "In the potential, and before any correction for the cell's size, the limiting hop has a resting place on the way, 0.07 eV below the saddle.", "For comparison, r²SCAN by the DFT code puts the limiting saddle 0.61 eV above the same form of the interstitial, with the same correction for the cell's size, where HSE06 has 0.55.", "On the interstitial and the saddle as r²SCAN had relaxed them, HSE06 found forces of 0.08 and 0.08 eV/Å (rms), for which the change from relaxing, under 0.02 eV, was only estimated.", "Of 33 candidate hops, the potential has a finished band for 24. The search dropped 2 of the 33 beforehand, for lying over about 5 eV halfway or for sliding to another resting place. With no correction for the cell's size, it has the limiting hop's top at 0.68 eV. The lowest hops that this calculation left to the potential are one from form C to form C, in which 2 atoms move together, by 2.64 and 2.48 Å, with its top at 1.05 eV; one from form B to form C, of 3.09 Å along ⟨122⟩, at 1.11 eV; one from form B to form C, in which 2 atoms move together, by 2.66 and 2.48 Å, at 1.11 eV. Those with no finished band include one from form A to form C, of 3.51 Å, whose roughly relaxed middle lies at 1.34 eV.", "HSE06's barrier was sought only for the easiest path. In the semilocal functional, the easiest path takes 0.61 eV, and joining hops into one network in all three directions takes 1.20 eV without a size correction, by a calculation that rests partly on structures which only the potential relaxed.", "In the supercell the potential has 0.67 eV for the saddle that limits its own easiest path, and on the same structures, with no atom moved, a second potential, PET-OMat, has 0.59 eV.", "The remaining notes are on the crystal's structure and ground state.", "At its size, the gap in r²SCAN is typically 20 to 40% too narrow, by our tests, and can be under half the real one."]}, "run_times": {"this_property": ["HSE06 single point, 8 runs: from 14 s (10 atoms, 48 k-points) to 2.7 min (61 atoms, 6 k-points, charged cell) on 16 vCPUs (Intel Xeon), summing to 13 min.", "r²SCAN single point (10 atoms, 48 k-points): 6 s on 4 vCPUs (Intel Xeon).", "r²SCAN single point, 12 runs (61 atoms, 6 k-points, charged cell): 12 to 19 s each on 16 vCPUs (Intel Xeon), summing to 3.1 min.", "The learned potential PET-MAD, relaxations and nudged elastic bands for an interstitial's hops, then single points of the smaller cell in PET-OMat (61 atoms, at least 24 paths, minima and saddles relaxed again with 301 atoms): 1.7 h on 16 vCPUs (AMD EPYC).", "The learned potential PET-MAD, finite-difference Hessian to precondition DFT's steps, 6 runs (61 atoms): 35 to 51 s each on 4 vCPUs (AMD EPYC), summing to 4.5 min.", "Together these used 33 vCPU-hours."]}}